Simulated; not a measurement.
{"material": "amorphous SiO₂/largely crystalline HfO₂ with an oxide layer of Sn", "family": "dipole layers between amorphous silica and largely crystalline hafnia", "design": {"dopant": "Sn", "codopant": null, "share": 50}, "added_cations_1e14_per_cm2": {"Sn": 7.26}, "method": "Learned potentials made this structure. NEP89 quenched the two films, and PET-MAD relaxed them, and then, with every mass set to 25 u, melted the middle of the stack at 5000 K, held it at 3200 K for 4.5 ps, cooled it to 1400 K in 9 ps and then to 100 K, and relaxed it. r²SCAN at 500 eV (PAW, Γ point, dipole correction) then relaxed it for up to 12 steps, towards 0.12 eV/Å. Atoms tagged 0 stayed where the potentials put them, and those tagged 2 moved as one body. The undoped stacks' and crystalline oxides' values were calculated beforehand in the DFT code, with the same PAW files. A threshold shift is the vacuum step of a blank, which is the same stack with a layer of HfO₂, less this stack's.", "check_against_measurements": "This method missed its check: for six elements, differences between mean shifts were 0.32 V off, where 0.25 was allowed and predicting no change gives 0.44. That supports a large change's direction, and not its size. The other quantities are unchecked. No measured shift was compared for Sn.", "limits": "There is no silicon channel, gate metal or fixed charge, and the layer was put at the interface by hand. The potentials have no explicit long-range electrostatics. PET-MAD's energies favour large dipoles more than r²SCAN's do, so it probably exaggerates differences between layers. The slab's free faces can set its gap. The melt's height is fixed by an assumed volume for each oxide, which the added thickness mostly repeats.", "note": "This is one small glass. Its step scatters from glass to glass by 0.6 to 1.2 V, depending on the layer, so only the mean of many is a prediction. A state's shares are as the DFT code divides it among the atoms, and another division would give other shares.", "zero_of_the_shifts": "The blank only adds HfO₂ to HfO₂, which should shift nothing, yet its vacuum step lies 0.26 ± 0.05 V from that of the stack with no layer, for an unknown cause. So the zero of these shifts is unsure by about that much, and those from the blank were mostly more negative than the measured ones. This layer's mean shift is negative from the blank and positive from the stack with no layer, so the calculation doesn't show which way it moves a threshold.", "threshold_shift_of_all_cells_V": {"mean": -0.005, "standard_error": 0.066, "cells": 121, "mean_from_the_stack_with_no_layer": 0.246}, "r2SCAN": {"vacuum_step_hafnia_less_silica_eV": -1.29, "slab_gap_eV": 3.058, "highest_filled_state_shares": {"O": 0.96, "Si": 0.0, "Hf": 0.04, "Sn": 0.01}, "lowest_empty_state_shares": {"O": 0.6, "Si": 0.02, "Hf": 0.04, "Sn": 0.34}, "threshold_shift_V": 0.743, "largest_force_left_eV_per_angstrom": 0.086, "dopants": {"Sn": {"effective_coordination_number": 4.67, "oxygen_bond_angstrom": 2.008, "share_of_its_oxygens_on_Si": 0.43, "share_of_its_oxygens_on_Hf": 0.39}}, "Si_O_Si_bridges": 41, "oxygens_on_one_Si": 13, "O_O_bonds": 0}, "structure_from_the_learned_potentials": {"cell_angstrom": [10.5, 10.5, 29.0], "elements": "O O Si Si O O O O O Si O O O Si Si Si O O Si O Si O O Si O Si O Si O O O O O O O Si Si O Si O Si Si Si O O O Si Si O Si O O O O Si O O Si O O O O O O Si O O O O O Si O Hf O O O O Hf Hf Hf O O O O O Hf O Hf O Hf O O O O Hf Hf O O Hf O O O Hf Hf Hf O O O O Hf O O Hf O O Hf Hf O O O O O O O O Hf O Hf O O O O Hf O O O Hf Hf O Hf O O Hf O O O Sn O O Sn O Sn O O Sn O O O O Sn Sn O O O Sn Sn O O", "tags": "010111000101001111101011001110110110000000100001010000011011101101010011221212221111212121112222121211121222112221121122122111121112122122211212111111111111111111111111", "positions_angstrom": [[4.548, 9.423, 6.296], [9.93, 3.498, 9.292], [1.286, 8.733, 8.905], [0.769, 2.547, 9.952], [2.831, 2.557, 12.999], [2.182, 3.342, 9.879], [8.358, 1.677, 8.466], [8.595, 7.397, 7.759], [8.01, 4.345, 7.571], [4.848, 6.799, 10.179], [7.079, 8.586, 5.806], [0.476, 1.305, 10.957], [4.397, 6.359, 8.683], [4.321, 5.8, 7.186], [7.276, 8.24, 11.242], [3.315, 1.162, 12.367], [8.57, 8.204, 10.23], [8.128, 3.906, 11.214], [9.541, 4.434, 10.685], [0.946, 1.65, 8.448], [9.362, 7.223, 9.206], [2.76, 8.645, 8.217], [6.215, 1.231, 9.861], [5.129, 4.439, 11.753], [8.089, 6.135, 5.58], [7.242, 4.876, 6.226], [7.249, 9.691, 11.912], [3.553, 2.503, 9.838], [3.385, 1.171, 10.726], [6.336, 0.711, 5.324], [5.894, 8.038, 10.332], [3.45, 6.955, 11.037], [6.229, 2.314, 7.363], [7.389, 7.227, 12.518], [4.022, 5.106, 12.75], [0.662, 1.818, 6.837], [0.393, 9.435, 6.23], [3.767, 2.085, 8.298], [6.037, 2.273, 5.766], [2.039, 2.406, 6.261], [8.977, 3.139, 8.035], [6.831, 1.205, 8.364], [0.917, 10.383, 11.585], [0.237, 0.528, 5.931], [6.647, 10.227, 7.743], [4.456, 2.57, 5.625], [3.451, 2.866, 6.88], [10.026, 9.863, 14.151], [1.895, 8.942, 5.788], [3.128, 6.514, 12.587], [9.952, 2.892, 6.752], [6.951, 3.549, 5.254], [3.434, 4.455, 7.163], [9.718, 8.455, 5.637], [8.378, 7.651, 6.172], [4.644, 3.385, 10.63], [0.311, 3.799, 11.371], [3.227, 8.516, 6.643], [10.229, 9.82, 12.542], [1.738, 5.811, 13.082], [2.182, 0.024, 12.621], [3.613, 6.975, 6.316], [7.834, 1.872, 12.817], [5.733, 5.617, 10.852], [6.135, 9.835, 6.245], [9.205, 5.799, 9.937], [0.512, 7.299, 9.081], [8.787, 8.863, 14.667], [0.296, 9.447, 7.843], [5.799, 5.492, 6.62], [7.737, 3.492, 12.74], [1.306, 9.4, 10.364], [1.566, 10.486, 22.216], [5.401, 8.741, 21.737], [8.74, 5.19, 18.266], [0.198, 10.49, 23.689], [1.308, 7.099, 20.113], [9.403, 1.736, 23.316], [1.565, 6.986, 22.215], [9.403, 8.735, 23.319], [5.945, 5.98, 14.757], [9.216, 10.38, 19.826], [4.044, 0.083, 19.725], [5.838, 8.916, 15.091], [5.446, 6.989, 23.695], [7.715, 6.981, 18.309], [8.258, 10.486, 23.745], [5.18, 5.242, 19.632], [2.678, 1.736, 21.933], [10.282, 5.202, 19.649], [0.686, 0.395, 17.526], [9.296, 3.282, 19.781], [0.198, 6.989, 23.69], [8.258, 3.487, 23.743], [4.15, 8.735, 23.32], [6.814, 6.987, 22.221], [6.123, 3.707, 12.767], [0.15, 5.242, 21.732], [2.631, 0.034, 17.962], [7.926, 1.737, 21.933], [4.026, 6.922, 19.864], [9.255, 7.072, 19.732], [7.907, 3.287, 18.341], [1.565, 3.487, 22.216], [5.009, 8.775, 19.664], [8.257, 6.986, 23.746], [5.446, 10.488, 23.694], [7.927, 5.238, 21.932], [4.01, 3.55, 19.917], [5.045, 1.797, 19.614], [7.928, 8.736, 21.933], [5.446, 3.488, 23.695], [4.15, 5.236, 23.321], [0.36, 6.236, 15.586], [1.202, 5.32, 18.266], [4.151, 1.735, 23.322], [7.674, 10.407, 18.5], [6.586, 6.867, 20.033], [0.151, 8.741, 21.733], [5.4, 5.241, 21.738], [0.935, 8.147, 17.798], [0.198, 3.488, 23.688], [3.005, 3.487, 23.743], [6.419, 8.732, 18.188], [3.413, 4.144, 15.591], [0.004, 1.565, 19.47], [6.572, 3.599, 19.958], [6.815, 10.486, 22.222], [6.526, 10.469, 20.126], [8.743, 3.347, 16.373], [6.196, 5.47, 17.754], [3.006, 10.486, 23.744], [2.537, 6.931, 18.387], [0.15, 1.741, 21.731], [2.679, 8.737, 21.929], [1.317, 3.413, 20.126], [9.402, 5.236, 23.318], [6.814, 3.487, 22.221], [5.399, 1.742, 21.737], [2.465, 3.619, 18.474], [1.323, 10.458, 19.97], [3.005, 6.986, 23.743], [10.458, 8.722, 19.554], [2.678, 5.237, 21.931], [3.489, 7.086, 16.353], [8.294, 6.703, 16.039], [10.142, 7.985, 16.197], [8.929, 8.738, 17.77], [3.74, 5.183, 18.034], [2.197, 4.095, 14.015], [8.537, 4.464, 13.723], [3.891, 8.677, 15.189], [3.466, 1.887, 18.073], [3.453, 8.739, 18.33], [9.465, 4.898, 15.394], [0.728, 9.138, 14.99], [8.95, 1.486, 17.939], [9.784, 0.859, 14.716], [3.544, 7.774, 13.486], [4.737, 5.502, 16.192], [10.328, 1.892, 16.279], [0.545, 3.498, 15.02], [6.474, 1.664, 18.157], [3.221, 10.245, 16.078], [7.13, 7.576, 14.462], [6.453, 0.919, 11.79], [4.808, 0.753, 12.847], [0.745, 2.778, 17.82]]}, "structure_after_r2SCAN": {"cell_angstrom": [10.5, 10.5, 29.0], "elements": "O O Si Si O O O O O Si O O O Si Si Si O O Si O Si O O Si O Si O Si O O O O O O O Si Si O Si O Si Si Si O O O Si Si O Si O O O O Si O O Si O O O O O O Si O O O O O Si O Hf O O O O Hf Hf Hf O O O O O Hf O Hf O Hf O O O O Hf Hf O O Hf O O O Hf Hf Hf O O O O Hf O O Hf O O Hf Hf O O O O O O O O Hf O Hf O O O O Hf O O O Hf Hf O Hf O O Hf O O O Sn O O Sn O Sn O O Sn O O O O Sn Sn O O O Sn Sn O O", "tags": "010111000101001111101011001110110110000000100001010000011011101101010011221212221111212121112222121211121222112221121122122111121112122122211212111111111111111111111111", "positions_angstrom": [[4.548, 9.423, 6.296], [9.94, 3.521, 9.284], [1.286, 8.733, 8.905], [0.744, 2.536, 9.928], [2.82, 2.56, 12.842], [2.157, 3.32, 9.906], [8.358, 1.677, 8.466], [8.595, 7.397, 7.759], [8.01, 4.345, 7.571], [4.834, 6.805, 10.159], [7.079, 8.586, 5.806], [0.399, 1.304, 10.923], [4.397, 6.359, 8.683], [4.321, 5.8, 7.186], [7.279, 8.23, 11.162], [3.287, 1.124, 12.323], [8.569, 8.277, 10.157], [8.087, 3.861, 11.108], [9.518, 4.443, 10.682], [0.946, 1.65, 8.448], [9.363, 7.237, 9.199], [2.76, 8.645, 8.217], [6.222, 1.219, 9.864], [5.08, 4.419, 11.7], [8.089, 6.135, 5.58], [7.242, 4.876, 6.226], [7.188, 9.626, 11.943], [3.528, 2.48, 9.831], [3.397, 1.121, 10.683], [6.336, 0.711, 5.324], [5.883, 8.039, 10.282], [3.39, 6.922, 10.927], [6.229, 2.314, 7.363], [7.471, 7.12, 12.33], [3.933, 5.062, 12.669], [0.662, 1.818, 6.837], [0.393, 9.435, 6.23], [3.767, 2.085, 8.298], [6.037, 2.273, 5.766], [2.039, 2.406, 6.261], [8.977, 3.139, 8.035], [6.831, 1.205, 8.364], [0.889, 10.384, 11.515], [0.237, 0.528, 5.931], [6.647, 10.227, 7.743], [4.456, 2.57, 5.625], [3.451, 2.866, 6.88], [10.051, 9.607, 13.931], [1.895, 8.942, 5.788], [3.08, 6.496, 12.473], [9.952, 2.892, 6.752], [6.951, 3.549, 5.254], [3.434, 4.455, 7.163], [9.718, 8.455, 5.637], [8.378, 7.651, 6.172], [4.633, 3.39, 10.551], [0.272, 3.817, 11.411], [3.227, 8.516, 6.643], [10.196, 9.662, 12.328], [1.678, 5.85, 12.998], [2.101, 0.052, 12.595], [3.613, 6.975, 6.316], [7.806, 1.85, 12.757], [5.698, 5.63, 10.864], [6.135, 9.835, 6.245], [9.206, 5.833, 9.979], [0.512, 7.299, 9.081], [8.888, 8.551, 14.468], [0.296, 9.447, 7.843], [5.799, 5.492, 6.62], [7.691, 3.463, 12.639], [1.387, 9.441, 10.319], [1.687, 10.123, 21.849], [5.521, 8.377, 21.37], [8.962, 4.802, 17.753], [0.318, 10.127, 23.322], [1.479, 6.847, 19.766], [9.524, 1.372, 22.95], [1.686, 6.623, 21.848], [9.524, 8.371, 22.952], [5.917, 5.817, 14.481], [9.323, 10.053, 19.48], [4.141, -0.28, 19.401], [5.974, 8.705, 14.944], [5.567, 6.626, 23.328], [7.874, 6.609, 17.969], [8.378, 10.122, 23.378], [5.295, 4.884, 19.294], [2.798, 1.373, 21.566], [10.411, 4.747, 19.255], [0.806, 0.258, 17.24], [9.324, 2.944, 19.449], [0.319, 6.626, 23.323], [8.378, 3.123, 23.376], [4.271, 8.372, 22.953], [6.935, 6.623, 21.854], [6.071, 3.653, 12.694], [0.271, 4.879, 21.365], [2.711, -0.332, 17.695], [8.046, 1.373, 21.566], [4.175, 6.607, 19.538], [9.42, 6.642, 19.34], [7.926, 2.947, 17.985], [1.686, 3.123, 21.849], [5.182, 8.435, 19.3], [8.378, 6.622, 23.379], [5.567, 10.125, 23.327], [8.047, 4.874, 21.565], [4.075, 3.22, 19.535], [5.101, 1.458, 19.268], [8.049, 8.372, 21.566], [5.567, 3.125, 23.328], [4.27, 4.872, 22.954], [0.376, 5.919, 15.466], [1.379, 5.062, 17.964], [4.271, 1.372, 22.955], [7.795, 10.068, 18.15], [6.729, 6.476, 19.668], [0.272, 8.377, 21.366], [5.52, 4.878, 21.371], [1.181, 8.011, 17.484], [0.318, 3.124, 23.321], [3.126, 3.124, 23.376], [6.614, 8.346, 17.843], [3.291, 3.903, 15.417], [0.095, 1.256, 19.112], [6.642, 3.229, 19.624], [6.936, 10.122, 21.855], [6.637, 10.095, 19.758], [8.626, 2.954, 15.981], [6.354, 4.967, 17.412], [3.126, 10.123, 23.377], [2.698, 6.659, 18.088], [0.271, 1.378, 21.364], [2.8, 8.373, 21.562], [1.412, 3.047, 19.731], [9.523, 4.873, 22.951], [6.935, 3.123, 21.854], [5.52, 1.378, 21.37], [2.565, 3.314, 18.034], [1.424, 10.093, 19.615], [3.125, 6.623, 23.376], [10.576, 8.374, 19.245], [2.798, 4.873, 21.564], [3.542, 6.743, 15.998], [8.288, 6.436, 15.806], [10.32, 7.738, 15.928], [9.12, 8.395, 17.484], [3.877, 4.892, 17.724], [2.06, 4.06, 13.819], [8.487, 4.479, 13.582], [4.038, 8.445, 15.047], [3.496, 1.536, 17.75], [3.743, 8.408, 17.876], [9.389, 4.654, 15.327], [0.816, 8.909, 14.692], [9.012, 1.176, 17.61], [9.74, 0.572, 14.513], [3.588, 7.773, 13.281], [4.784, 5.157, 15.881], [10.347, 1.668, 15.972], [0.451, 3.292, 14.729], [6.53, 1.305, 17.821], [3.269, 10.026, 15.793], [7.203, 7.339, 14.264], [6.417, 0.864, 11.786], [4.769, 0.709, 12.834], [0.677, 2.672, 17.475]]}, "run_times": ["melt and quench of 2 cells with the learned potential PET-MAD, 64 runs (168 atoms): 2,210 to 6,397 s each on 4 vCPUs (AMD EPYC, Intel Xeon).", "r²SCAN relaxation, 126 runs (168 atoms): 108 to 1,826 s each on 16 vCPUs (AMD EPYC, Intel Xeon).", "HSE06 single point, 4 runs (168 atoms): 455 to 894 s each on 16 vCPUs (AMD EPYC, Intel Xeon)."]}